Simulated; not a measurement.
{"fragment": "COH", "formula": "CHO", "face": "Ni(111)", "about": "Part of a network of reactions for the thermal atomic layer deposition of Ni on itself. The slab was cut from the crystal at rev-vdW-DF2's lattice (a = 3.497 Å), and is 6.1 Å thick, with its lowest 50% of atoms held. It's a magnet in rev-vdW-DF2, with up to 0.7 μB on an atom, and the learned potentials that proposed its structures take no spin. In rev-vdW-DF2's tests of this slab with Cl, CO and an adatom, a finer k-mesh than the energies' moved an energy of adsorption by up to 0.01 eV (0.8%), a wider cell (where the site was the same) by 0.007 eV (0.4%), and more held layers by 0.01 eV (0.6%), where the percentages are of those energies' mean size. r²SCAN+rVV10 makes the clean slab a stronger magnet than rev-vdW-DF2 does (0.81 μB an atom against 0.65), and can stand apart on it: counted from CH₄ and H₂, it puts a C atom 0.48 eV higher, against at most 0.13 on the pure metals without spin.", "method": "Plane-wave PAW DFT. rev-vdW-DF2 made the structures and vibrations, from starts that learned potentials proposed, and r²SCAN+rVV10, optB88-vdW and RPBE are single points on those structures. optB88-vdW is close kin to rev-vdW-DF2, so their agreement shows little, and RPBE has no dispersion, so it binds large fragments too weakly. A star marks what is adsorbed. Each fragment is alone in its cell on a clean face, where a film that grows is crowded and rough. Energies are electronic, with no zero-point energy unless they say so. The slab is Ni64, with its lowest 32 atoms held, in a cell of 0.85 nm² by 22.5 Å, with a dipole correction. Its k-mesh is 2×2 shifted for structures and 3×3 shifted for energies, which are extrapolated from a Gaussian smearing of 0.2 eV. Each energy had a search for lower electronic states. rev-vdW-DF2's also tested for a magnet, and the other methods have spin only where it found one. Free molecules and solids were relaxed in rev-vdW-DF2 too, in cells and meshes of their own, and each method has one cutoff for them and the slab. Atoms count as bonded within 1.22 times the sum of their covalent radii plus 0.1 Å, and hollows of different stacking aren't told apart. Wavenumbers are with the slab held still, so by the reduced mass the stretch of a bond to one of its atoms is too low, by up to about half where that atom is much the lighter.", "search": "The learned potential PET-MAD relaxed 40 starts, which were made by docking it at random sites. It then tried 16 changes to the lowest. Another learned potential relaxed 96 more starts. DFT relaxed 2 of the proposed structures.", "known_errors": ["Against 9 binding energies of H, O and small molecules on Ru, Rh and Ir, derived from measurements, the mean absolute error was 0.33 eV (29% of the mean size) in rev-vdW-DF2, 0.49 (43%) in r²SCAN+rVV10, 0.33 (29%) in optB88-vdW and 0.29 (25%) in RPBE. In rev-vdW-DF2, all of them were too strong. RPBE's error is mostly that of NH₃ and two alkanes, which it binds too weakly or not at all. In rev-vdW-DF2, 7 differences between them of over 0.2 eV (0.61 on average) were 25% off, and 100% had the right sign. So rev-vdW-DF2 missed our pass mark (0.2 eV and 25%, with differences under 50% off and 85% right in sign). Trends between faces are barely tested. No measured case had a halogen, a precursor or a large ligand, or was on Mo or a compound.", "A random 75 early fragments were searched again, about three times as hard and from another seed. In rev-vdW-DF2 that found a state over 0.1 eV lower (3% of a mean formation energy) in 6 of them, by at most 0.8 eV. The larger ones among them had had about 50 to 65 starts on PET-MAD, where later ones have 112."], "formation_energy_eV": {"reaction": "CH4(g) + H2O(g) → COH* + 2.5 H2(g)", "rev-vdW-DF2": 1.21, "r²SCAN+rVV10": 1.52, "optB88-vdW": 1.23, "RPBE": 1.86, "range": "0.65 eV, 45% of their mean size (0.31 eV without RPBE)", "signs": "agree"}, "in_rev-vdW-DF2": {"bonded": "C to 3 Ni", "bonds_to_the_slab_Å": {"C1–Ni(s)": [1.84, 1.86, 1.87]}, "own_bonds_Å": {"C1–O2": 1.33, "O2–H3": 0.98}, "bader_charge_e": -0.26, "bader_charges_e": {"C1": 0.24, "O2": -1.08, "H3": 0.59}, "work_function_eV": {"clean": 5.33, "with_it": 4.9}, "d_band_centre_of_the_bonded_atoms_when_clean_eV": -1.46, "moment_of_the_cell_μB": {"clean": 41.45, "with_it": 39.7}, "largest_move_of_a_slab_atom_Å": 0.09, "wavenumbers_cm-1": "98 151 154 396 418 442 1100 1261 3543", "structure_Å": "C1 0.00 0.00 1.26; O2 -0.01 0.00 2.59; H3 0.83 -0.35 2.94; Ni(s) 1.26 0.69 0.09; Ni(s) -1.24 0.70 0.09; Ni(s) 0.02 -1.45 0.09"}, "run_times": ["a search for a fragment's poses with the learned potential PET-MAD (67 atoms): 110 s on 16 vCPUs (Intel Xeon).", "relaxations with a learned potential, and not DFT (67 atoms): 4 s on one shared H100.", "rev-vdW-DF2 relaxation of a slab, 3 runs (64 to 67 atoms): 78 to 288 s each on 16 vCPUs (AMD EPYC, Intel Xeon).", "rev-vdW-DF2 single point on a slab, with a search for lower electronic states, 3 runs (64 to 67 atoms): 145 to 168 s each on 16 vCPUs (AMD EPYC, Intel Xeon).", "r²SCAN+rVV10 single point on a slab, with a search for lower electronic states, 2 runs (64 to 67 atoms): 451 to 550 s each on 16 vCPUs (AMD EPYC, Intel Xeon).", "optB88-vdW single point on a slab, with a search for lower electronic states, 2 runs (64 to 67 atoms): 158 to 184 s each on 16 vCPUs (AMD EPYC, Intel Xeon).", "RPBE single point on a slab, with a search for lower electronic states, 2 runs (64 to 67 atoms): 188 to 316 s each on 16 vCPUs (AMD EPYC, Intel Xeon).", "rev-vdW-DF2 force constants of an adsorbate by finite differences in the DFT code (67 atoms): 412 s on 16 vCPUs (AMD EPYC)."]}